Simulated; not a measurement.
{"formula": "Ti3Mo", "space_group": "Fm-3m", "property": "magnetocrystalline anisotropy and orbital moments", "method": {"name": "r²SCAN with spin–orbit coupling, by second variation with a local stand-in for r²SCAN's exchange–correlation kernel in the spins' response", "program": "dft", "known_error": "We haven't tested its orbital moments against measurements."}, "notes": ["These values belong to the calculated collinear order, which may well not be the real one, and another order would have others.", "Orbital moments are means over a site's atoms, within atomic spheres, in second variation, and positive where parallel to the atom's spin.", "The finest k-mesh has 512 points, with 49 empty bands and a smearing of 0.1 eV.", "An element's sites are numbered as they come in the structure.", "The remaining notes are on the crystal's structure and ground state.", "r²SCAN can give a metal moments that are too large, or that the real one lacks, and can choose the wrong order."], "caution": "The crystal's structure or ground state is in some doubt; see the notes after the results.", "structure": {"cell": {"a": 6.419}, "sites": [["Ti", "4a", 0, 0, 0], ["Ti", "8c", 0.25, 0.25, 0.25], ["Mo", "4b", 0.5, 0.5, 0.5]], "relaxed_in": "r²SCAN", "starting_structure": "a calculated one from the Open Quantum Materials Database"}, "values": {"anisotropy_constant_MJ_per_m3": null, "spin_magnetisation_T": 0.47, "orbital_moments_μB": {"spins along a": {"Ti1": -0.015, "Ti2": -0.014, "Mo": -0.006}}}, "ground_state": {"method": "r²SCAN", "program": "dft", "energy_above_hull_meV_per_atom": 57, "magnetic_order": "ferrimagnetic"}, "notes_on_the_results": {"notes": ["Spin–orbit coupling is added to the collinear state by second variation. In r²SCAN the spin moments within atomic spheres are Ti1 1.09, Ti2 0.66, Mo −0.53 μB.", "The crystal and its order are cubic, so to second order in the coupling no direction is favoured. The fourth-order constant that is left isn't calculated. In a metal it is usually some hundredths of a MJ/m³, but can be much more where an atom has a large orbital moment.", "The remaining notes are on the crystal's structure and ground state.", "Another structure of this formula, one built by analogy with a form of Zr₃Mo, in space group Immm, lies 37 meV per atom below the crystal."]}, "run_times": {"this_property": ["r²SCAN single point with force-theorem magnetic anisotropy (4 atoms, 8×8×8 k-mesh, spin-polarised): 20 s on 4 vCPUs (Intel Xeon)."]}}